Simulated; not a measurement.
{"formula": "La2PdSn2", "space_group": "C2/m", "property": "relaxed structure and formation energy", "method": {"name": "r²SCAN", "program": "dft", "known_error": "On alloys and other crystals with few anions or none in our tests, it missed measured formation enthalpies by 0.05 eV per atom and volumes by 1.5% on average."}, "notes": ["A learned potential took the relaxation's first steps, and DFT finished it. No distortion of lower symmetry was looked for, except any that an order of spins or orbitals brings, so the crystal may be unstable against one.", "The values with spin–orbit coupling rest on a further run, with no atom moved and the spins started along c. All the others leave it out.", "The hull is built from a list of measured and predicted phases of these elements, in the same method. Most of those were relaxed by a learned potential and then loosely by DFT, which in a few left the potential's cell as it was.", "In our tests the cohesive energies of 22 transition metals missed by 0.4 eV per atom on average, and a compound carries its elements' errors in proportion.", "The states at the Fermi level are averaged over about 0.1 eV.", "A label such as La1 counts that element's sites, in the structure's order.", "Our list of phases has no other structure of this formula, so none was compared.", "r²SCAN puts grey tin, the reference for Sn, about 0.1 eV per atom too far below white tin, the metal (against the real difference in Mehl et al., arXiv:2010.07168). So a metal's formation energy can be about 0.1 eV too high for each Sn atom, as our fit to measured intermetallics also finds, with a wide scatter. That changes its energy above the hull only where elemental Sn is a competing phase."], "caution": "Some of these results are doubtful; see the notes after them.", "structure": {"cell": {"a": 11.428, "b": 4.743, "c": 11.585, "beta": 117.89}, "sites": [["La", "4i", 0.0146, 0, 0.3356], ["La", "4i", 0.1867, 0, 0.1178], ["Pd", "4i", 0.2751, 0, 0.6598], ["Sn", "4i", 0.3513, 0, 0.44], ["Sn", "4i", 0.4782, 0, 0.1178]], "relaxed_in": "r²SCAN", "before_relaxation": {"source": "a calculated one from the Alexandria database", "space_group": "C2/m", "cell": {"a": 11.421, "b": 4.746, "c": 11.543, "beta": 117.52}, "sites": [["La", "4i", 0.0099, 0, 0.3333], ["La", "4i", 0.1847, 0, 0.1168], ["Pd", "4i", 0.2787, 0, 0.6598], ["Sn", "4i", 0.3499, 0, 0.4402], ["Sn", "4i", 0.4751, 0, 0.1175]]}}, "values": {"formation_energy_eV_per_atom": -0.944, "energy_above_hull_meV_per_atom": 15, "cohesive_energy_eV_per_atom": 4.64, "band_gap_eV": 0.0, "states_at_fermi_level_per_eV_per_atom": 0.58, "unenhanced_sommerfeld_coefficient_mJ_per_K2_per_mol_of_atoms": 1.37, "density_g_per_cm3": 7.44, "volume_Å3_per_atom": 27.75, "magnetic_order": "ferromagnetic", "kind_of_order_is_decided_in_this_method": false, "net_moment_μB_per_formula_unit": 0.2, "formation_energy_with_spin_orbit_eV_per_atom": -0.945, "band_gap_with_spin_orbit_eV": 0.0, "states_at_fermi_level_with_spin_orbit_per_eV_per_atom": 0.59, "dimensions_of_bonding": 3, "is_polar": false, "nearest_neighbours_Å": {"Pd–Sn": 2.74, "La–Sn": 3.3}, "neighbours": {"La1": "7 Sn at 3.32 to 3.56 Å, 4 Pd (1 at 3.34, 2 at 3.36 and 1 at 3.54 Å) and 4 La (1 at 3.86, 1 at 3.98 and 2 at 4.15 Å)", "La2": "6 Sn at 3.30 to 3.44 Å, 2 Pd at 3.38 Å and 4 La (1 at 3.84, 1 at 3.86 and 2 at 4.15 Å)", "Pd": "4 Sn (2 at 2.74, 1 at 2.79 and 1 at 3.05 Å) and 6 La at 3.34 to 3.54 Å", "Sn1": "3 Pd (2 at 2.74 and 1 at 3.05 Å), 1 Sn at 3.01 Å and 6 La at 3.30 to 3.56 Å", "Sn2": "1 Pd at 2.79 Å, 1 Sn at 3.00 Å and 7 La at 3.33 to 3.44 Å"}, "lowest_mixture_of_other_formulas": [{"formula": "LaPdSn", "space_group": "P-62m", "share_of_atoms": 0.6, "formation_energy_eV_per_atom": -0.985, "structure_is_from": "the Materials Project"}, {"formula": "LaSn", "space_group": "Cmcm", "share_of_atoms": 0.4, "formation_energy_eV_per_atom": -0.919, "structure_is_from": "the Materials Project"}], "energy_above_that_mixture_meV_per_atom": 15}, "notes_on_the_results": {"notes": ["The formation energy is relative to double hcp La, fcc Pd (ferromagnetic in r²SCAN, unlike the real metal; the moments lower it by about 10 meV per atom) and grey Sn.", "The relaxed crystal is itself among the listed phases, one from Alexandria.", "The magnetic order is undecided, since the lowest states are too close to rank with confidence. DFT often gives a metal weak moments that the real one lacks, so this one's may not be real."]}, "run_times": {"relaxation_and_ground_state": ["The learned potential PET-MAD, first guess at the structure, which DFT may not use (10 atoms): 17 s on 4 vCPUs (AMD EPYC).", "r²SCAN single point, 4 runs (10 atoms): from 15 s (162 k-points, light settings) to 95 s (40 k-points, spin-polarised) on 4 vCPUs, summing to 2.6 min.", "r²SCAN single point, 11 runs: from 13 s (10 atoms, 450 k-points) to 1.9 min (20 atoms, 72 k-points, spin-polarised, light settings) on 16 vCPUs (AMD EPYC), summing to 8.4 min.", "r²SCAN relaxation (10 atoms, 128 k-points, 7 steps): 38 s on 16 vCPUs (AMD EPYC).", "r²SCAN single point with band energies (10 atoms, 450 k-points, bands at 278 k-points, spin-polarised): 84 s on 16 vCPUs (AMD EPYC).", "r²SCAN single point with density of states (10 atoms, 100 k-points, 800-point k-mesh for the density of states, spin-polarised): 39 s on 16 vCPUs (AMD EPYC).", "r²SCAN+SOC single point with density of states (10 atoms, 100 k-points, 800-point k-mesh for the density of states): 9.8 min on 16 vCPUs (Intel Xeon).", "Together these used 5.8 vCPU-hours."]}}